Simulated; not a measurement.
{"formula": "La3GaO6", "space_group": "Cmc2_1", "property": "band gap", "method": {"name": "HSE06, without phonons or spin–orbit coupling, but for the values that name the coupling", "program": "dft"}, "notes": ["Coordinates of k are in the reciprocal axes of the conventional cell."], "values": {"band_gap_eV": 5.48, "gap_type": "indirect", "valence_top_at": "zone-boundary point k = (0.5, 0.5, 0)", "conduction_bottom_at": "Γ", "least_direct_gap_eV": 5.62, "least_direct_gap_at": "Γ", "band_gap_with_spin_orbit_eV": 5.47}, "structure": {"cell": {"a": 9.403, "b": 11.829, "c": 5.684}, "sites": [["La", "4a", 0, 0.1053, 0], ["La", "8b", 0.1937, 0.3929, 0.0375], ["Ga", "4a", 0, 0.3085, 0.5751], ["O", "4a", 0, 0.286, 0.2537], ["O", "4a", 0, 0.4547, 0.6992], ["O", "8b", 0.1516, 0.2402, 0.7364], ["O", "8b", 0.159, 0.0114, 0.2719]], "relaxed_in": "r²SCAN", "starting_structure": "a calculated one from the Materials Project"}, "ground_state": {"method": "r²SCAN", "program": "dft", "energy_above_hull_meV_per_atom": 0, "band_gap_eV": 4.45, "magnetic_order": "none"}, "notes_on_the_results": {"notes": ["The gap with spin–orbit coupling is HSE06's, less the 0.01 eV that the coupling takes from the gap in r²SCAN on this structure."], "on_the_method": {"known_error": "In our tests on crystals other than halides to which it gave 4 to 6 eV, HSE06 missed 14 measured band gaps by 0.4 eV on average, nearly always too narrow, and 28 edges of absorption by as much, either way."}}, "run_times": {"this_property": ["HSE06 single point with band energies (20 atoms, 16 k-points, bands at 1 k-point): 63 s on 16 vCPUs (AMD EPYC).", "r²SCAN+SOC single point with band energies (20 atoms, 32 k-points, with a search for the band edges): 5.6 min on 16 vCPUs (AMD EPYC).", "Together these used 1.8 vCPU-hours.", "Of these, the runs added for a study of the band edges with spin–orbit coupling used 89 vCPU-minutes."]}}